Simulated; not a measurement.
{"formula": "CsKZn2Sb2", "space_group": "P-3m1", "property": "spin–orbit splittings at the band edges", "method": {"name": "r²SCAN with spin–orbit coupling", "program": "dft", "known_error": "In our tests on 11 semiconductors with no atom heavier than tellurium, r²SCAN's split-off energies were typically 5% under the measured ones (in Carrier and Wei, arXiv:cond-mat/0403409), while its gaps are usually too narrow, and its spin splittings have had only one test against measurement (Sakano et al., arXiv:1205.3005)."}, "notes": ["The bands, and so the gap, were made self-consistent with spin–orbit coupling, with no atom moved.", "The crystal has an inversion, which with time reversal keeps every level twofold, so no band's spins are split.", "The remaining notes are on the crystal's structure and ground state.", "Without spin–orbit coupling, a narrow gap in r²SCAN+rVV10 of a compound of Sb, Te, Hg or Tl can be too wide as well as too narrow.", "With spin–orbit coupling a gap in r²SCAN+rVV10 is usually too narrow, so it needn't be nearer the real one than the gap without."], "values": {"r²SCAN_gap_without_the_coupling_eV": 0.97, "r²SCAN_gap_with_the_coupling_eV": 0.78, "valence_top_at": "Γ", "conduction_bottom_at": "M", "valence_spin_splitting_meV": 0, "valence_spin_splitting_coefficient_α_eV_Å": 0, "conduction_spin_splitting_meV": 0, "conduction_spin_splitting_coefficient_α_eV_Å": 0}, "structure": {"cell": {"a": 4.526, "c": 11.167}, "sites": [["Cs", "1a", 0, 0, 0], ["K", "1b", 0, 0, 0.5], ["Zn", "2d", "1/3", "2/3", 0.2705], ["Sb", "2d", "1/3", "2/3", 0.7325]], "relaxed_in": "r²SCAN+rVV10", "starting_structure": "a calculated one from the Alexandria database"}, "ground_state": {"method": "r²SCAN+rVV10", "program": "dft", "energy_above_hull_meV_per_atom": 0, "magnetic_order": "none"}, "notes_on_the_results": {"notes": ["Without the coupling, neither edge is a threefold level that lies clear of the other bands, so no split-off energy is given."]}, "run_times": {"this_property": ["r²SCAN single point, 2 runs (6 atoms): 7 s (50 k-points) and 14 s (243 k-points) on 4 vCPUs (Intel Xeon).", "r²SCAN single point with band energies, 2 runs (6 atoms, 50 k-points): 9 s (bands at 19 k-points) and 14 s (bands at 51 k-points) on 4 vCPUs (Intel Xeon).", "r²SCAN+SOC single point with band energies (6 atoms, 50 k-points, with a search for the band edges over many further k-points): 7 s on 16 vCPUs (Intel Xeon).", "Together these used 4.8 vCPU-minutes."]}}